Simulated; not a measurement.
{"material": "amorphous Si₅₇Al₂₆Zr₁₁B₆ oxynitride with 45% N", "nominal_atomic_percent": {"Al": 10.39, "B": 2.4, "N": 27.01, "O": 33.02, "Si": 22.78, "Zr": 4.4}, "how_its_cells_were_made": "The learned potential PET-MAD-S 1.6 cooled 6 melts of about 100 atoms (starting temperature 4000 to 4500 K) at 110 to 120 K/ps, with its pressure corrected to DFT's, to 45% of their starting temperature, and then to 300 K in a few ps. VASP, in r²SCAN+rVV10 without spin, then relaxed each glass's atoms and volume at 0 K. Springs kept the hot anions from pairing. So fast a quench leaves more disorder than a real glass has, and the composition may really crystallise or unmix.", "cell": "Number 1 of 6. One cell's values scatter about the glass's.", "atoms_in_the_cell": {"Al": 10, "B": 3, "N": 27, "O": 33, "Si": 23, "Zr": 4}, "structure": {"method": "A learned potential's quench, last relaxed in r²SCAN+rVV10 by our DFT code.", "cubic_cell_side_angstrom": 10.556, "positions_angstrom": {"Al": [[1.17, 2.67, 3.49], [5.16, 0.24, 0.4], [9.49, 3.0, 5.97], [7.71, 1.94, 3.27], [4.67, 2.39, 4.32], [0.38, 5.0, 1.63], [8.98, 6.01, 10.01], [5.54, 9.12, 8.2], [2.28, 1.67, 5.65], [0.88, 5.5, 5.02]], "B": [[9.09, 3.79, 8.54], [0.62, 7.49, 0.17], [6.62, 1.09, 9.08]], "N": [[5.85, 2.19, 8.42], [8.05, 0.86, 8.97], [9.53, 4.93, 5.57], [6.76, 4.16, 1.31], [10.34, 7.1, 9.64], [4.0, 3.22, 1.18], [7.24, 9.22, 7.26], [9.78, 9.7, 8.63], [1.42, 8.61, 10.32], [8.07, 5.52, 3.25], [0.39, 1.99, 5.1], [5.77, 6.8, 2.35], [2.65, 10.38, 5.58], [8.26, 3.1, 4.54], [5.15, 1.13, 5.58], [2.52, 8.41, 2.36], [0.26, 4.33, 3.33], [9.1, 0.43, 3.51], [5.06, 4.19, 4.5], [3.33, 2.65, 6.84], [4.85, 7.88, 9.34], [9.97, 2.98, 7.77], [6.6, 6.93, 5.7], [0.88, 1.64, 1.98], [0.94, 5.76, 6.94], [8.02, 3.52, 9.49], [8.66, 2.3, 1.7]], "O": [[1.78, 4.29, 0.84], [9.09, 7.3, 6.89], [8.41, 8.73, 4.82], [5.19, 9.42, 1.45], [4.73, 8.72, 6.35], [7.02, 4.15, 7.03], [0.14, 1.35, 9.85], [5.96, 10.44, 9.44], [0.61, 6.79, 1.44], [7.54, 9.01, 2.37], [4.0, 6.71, 4.85], [0.92, 6.96, 4.15], [4.36, 0.1, 7.66], [6.12, 1.67, 0.53], [3.77, 5.97, 0.25], [5.44, 8.87, 3.99], [7.78, 6.49, 0.55], [3.4, 0.41, 0.28], [2.87, 2.28, 4.01], [9.44, 10.46, 0.85], [2.47, 4.7, 5.19], [5.9, 2.07, 2.97], [3.64, 5.66, 8.2], [9.13, 5.2, 8.33], [3.15, 5.31, 2.77], [1.18, 0.82, 7.43], [8.85, 0.77, 6.32], [1.42, 8.64, 7.55], [1.83, 2.92, 9.05], [5.79, 5.03, 9.24], [0.14, 9.79, 5.53], [9.57, 4.61, 0.57], [10.23, 8.74, 2.79]], "Si": [[8.23, 3.54, 0.65], [1.4, 9.9, 6.56], [6.56, 3.78, 8.54], [9.18, 4.48, 3.9], [7.05, 5.84, 1.88], [4.7, 1.72, 7.21], [0.63, 2.0, 8.42], [9.84, 1.09, 1.92], [5.64, 2.9, 1.47], [1.05, 7.84, 2.84], [3.31, 4.77, 1.26], [9.41, 0.27, 9.84], [0.45, 8.52, 8.88], [9.86, 5.89, 6.95], [4.26, 10.27, 5.99], [4.64, 6.24, 9.35], [9.93, 0.58, 5.07], [8.8, 9.21, 3.34], [3.74, 5.22, 4.29], [7.81, 8.03, 6.16], [8.44, 10.33, 7.66], [6.0, 8.42, 2.5], [5.22, 7.71, 5.12]], "Zr": [[3.32, 8.53, 0.64], [2.41, 4.45, 7.45], [2.25, 2.06, 0.48], [6.83, 4.92, 5.14]]}}, "density": {"method": "The volume that VASP's r²SCAN+rVV10 gave after the learned potential's quench.", "known_error": "It was 4% from the measured density (root mean square) in 45 oxide glasses and dense films.", "g_per_cm3": 3.13}, "thermal_conductivity": {"method": "Calculated by the harmonic theory of Allen and Feldman, in r²SCAN+rVV10 without spin, by our plane-wave PAW DFT code. That relaxed the cell's atoms again at its volume, to 0.003 eV/Å, and found its force constants by perturbation theory, at 500 eV and Γ. They were interpolated to 4×4×4 wavevectors, with the long-ranged forces of the Born charges. A mode's diffusivity sums its couplings to the others by the heat flux, and we gave that sum's delta function a Gaussian's standard deviation of 1.6 meV, which is four spacings of the lower half of the modes. The modes have Bose–Einstein statistics, and the structure is frozen at every temperature. Anharmonicity, the long free paths of sound waves, any electrons' heat and a film's interfaces are left out.", "known_error": "It usually reads low, and it failed its check on films. For about 55 bulk oxide glasses at room temperature, it gave a median 0.8 of the measured value, and 0.65 to 1.1 for eight in ten. About a quarter of those were measured as diffusivities, which we multiplied by our own heat capacities. For 19 oxide and nitride films the median was 0.8 too, but that range was 0.5 to 1.6, and it predicted the changes between one laboratory's films no better than assuming none. In–Zn and In–Ga–Zn oxides read 0.45 to 0.75, and no oxide of Hf or Zr could be checked. Other temperatures are nearly unchecked, and the cold values can be much lower still, as Si₃N₄'s was at 100 K.", "at_300_k_w_per_m_k": 1.05, "along_x_y_and_z_at_300_k_w_per_m_k": [1.05, 1.03, 1.06], "by_temperature_w_per_m_k": {"100 K": 0.443, "150 K": 0.665, "200 K": 0.83, "250 K": 0.953, "300 K": 1.05, "400 K": 1.17, "500 K": 1.25, "600 K": 1.3}}, "dielectric_response": {"method": "Perturbation theory in r²SCAN+rVV10 by our DFT code, on a shifted 2×2×2 mesh, with the ions' part from the harmonic modes at Γ. One soft mode can dominate that part in a cell.", "known_error": "These weren't themselves checked against measurements. In 356 oxide cells both constants were a median 2% above those of a method in VASP, whose static constant erred by about 25% against measured oxides. That one was 1.6 to 1.8 times too high for five of nine films with much La or Zr, and only 0.4 to 0.6 of the four highest measured constants, those of Nb₂O₅, SrTa₂O₆, LaLuO₃ and a bismuth borate.", "electronic_dielectric_constant": 3.46, "static_dielectric_constant": 8.81, "mean_born_charges_e": {"Al": 2.79, "B": 2.15, "N": -2.31, "O": -1.99, "Si": 3.31, "Zr": 4.35}}, "run_times": ["r²SCAN+rVV10 relaxation, perturbation theory with a field and Allen–Feldman sums in our DFT code (100 atoms): 361 s on 16 vCPUs (AMD EPYC)."]}